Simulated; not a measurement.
{"formula": "TiPtGe", "space_group": "F-43m", "property": "quasiparticle band gap", "method": {"name": "G₀W₀ from r²SCAN, without phonons or spin–orbit coupling, but for the values that name the coupling", "program": "dft", "known_error": "In our tests on nine compounds of Fe, Co, Ni, Ru or Pt without moments, whose gaps are under 3 eV, G₀W₀ from r²SCAN missed the measured gap by 0.25 eV on average, and was usually too wide."}, "notes": ["For the gap with spin–orbit coupling, each band edge is moved as the coupling moves it in r²SCAN.", "The DFT code gives the quasiparticle levels, and our own scripts extrapolate them in plane waves and k-points and interpolate them onto a denser mesh of k-points.", "Coordinates of k are in the reciprocal axes of the conventional cell."], "values": {"band_gap_eV": 1.19, "gap_type": "indirect", "valence_top_at": "Γ", "conduction_bottom_at": "X", "least_direct_gap_eV": 2.06, "least_direct_gap_at": "near k = (0.33, 0.33, 0)", "numerical_error_eV": 0.07, "quasiparticle_weight_at_valence_top": 0.72, "quasiparticle_weight_at_conduction_bottom": 0.69, "gap_between_the_same_states_in_r²SCAN_eV": 1.09, "gap_between_the_same_states_with_bare_exchange_eV": 6.1, "band_gap_with_spin_orbit_eV": 1.06, "least_direct_gap_with_spin_orbit_eV": 1.98}, "structure": {"cell": {"a": 5.948}, "sites": [["Ti", "4a", 0, 0, 0], ["Pt", "4c", 0.25, 0.25, 0.25], ["Ge", "4b", 0.5, 0.5, 0.5]], "relaxed_in": "r²SCAN", "starting_structure": "a calculated one from the Materials Project"}, "ground_state": {"method": "r²SCAN", "program": "dft", "energy_above_hull_meV_per_atom": 0, "band_gap_eV": 1.09, "band_gap_with_spin_orbit_eV": 0.96, "magnetic_order": "none"}, "notes_on_the_results": {"notes": ["On 343 k-points, with the screening and the empty bands cut off at 100 eV, G₀W₀'s gap is an unconverged 1.30 eV. Extrapolating the mesh, from 128 and 343 points, changes that by −0.01 eV. Extrapolating the basis, by runs with harder PAW files and cutoffs of up to 600 eV on a coarser mesh, changes it by −0.10 eV. The numerical error is about ±0.07 eV, mostly from the basis."]}, "run_times": {"this_property": ["G₀W₀@r²SCAN quasiparticle energies with their ground state, 6 runs (3 atoms): from 6 s (2×2×2 k-mesh, 141 bands, 100 eV screening cutoff) to 54 s (2×2×2 k-mesh, 1,777 bands, 600 eV screening cutoff) on 4 vCPUs (Intel Xeon), summing to 2.5 min.", "r²SCAN single point with band energies (3 atoms, 6×6×6 k-mesh, bands at 19 k-points): 6 s on 4 vCPUs (Intel Xeon).", "r²SCAN+SOC single point with band energies (3 atoms, 6×6×6 k-mesh, with a search for the band edges over many further k-points): 9 s on 4 vCPUs (Intel Xeon).", "Together these used 11 vCPU-minutes."]}}